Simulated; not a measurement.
{"formula": "Co2Fe0.25Zr0.75Al", "space_group": "Fm-3m", "property": "random alloy", "of": {"alloy": "Co2Fe1-xZrxAl", "x": 0.75}, "method": {"name": "r²SCAN on a special quasirandom cell of 64 atoms, at 0 K and without the entropy of mixing", "program": "The DFT code, and icet 4.0 for the arrangement", "known_error": "We have no test on such alloys, and in our tests on eight alloys of two metals, the mixing energy missed the measured or fitted one by 17 meV per atom on average, and by 48 in Cu–Au."}, "notes": ["In our tests on metals, r²SCAN made strong magnets' moments 14% too large on average, and gave moments to many that have no magnetic order, which can also shift a mixing energy.", "The cell holds only 4 Fe atoms, so it is a rough stand-in for a random alloy.", "The distances are means over each shared site's 8 nearest atoms.", "r²SCAN puts the magnetic metals Cr, Fe and Co too low in energy beside many of their compounds, so one that has been made can seem unstable, most of all where that element is among its competing phases. In our tests, the formation energies of CoSb, Co₂P, Zr₂Co, HfCo₂, FeGe, FeSi and Cr₃Si lay about 0.1 to 0.2 eV per atom above measured ones, but those of Pt's alloys with Cr or Fe (CrPt₃, FePt, FePt₃ and Fe₃Pt) lay about as far below."], "caution": "Some of these results are doubtful; see the notes after them.", "values": {"mixing_energy_meV_per_atom": 49.8, "interaction_parameter_eV_per_shared_site": 1.063, "formation_energy_eV_per_atom": -0.434, "net_spin_moment_μB_per_atom": 0.5, "mean_sizes_of_spin_moments_in_atomic_spheres_μB": {"Co": 0.95, "Zr": 0.2, "Fe": 2.96, "Al": 0.05}, "density_g_per_cm3": 7.14, "volume_Å3_per_atom": 13.22, "volume_above_vegards_law_percent": -0.9, "mean_nearest_neighbour_distances_Å": {"Co–Fe": 2.49, "Co–Zr": 2.61}}, "structure": {"cell": {"a": 5.958}, "sites": [["Co", "8c", 0.25, 0.25, 0.25], [{"Fe": 0.25, "Zr": 0.75}, "4a", 0, 0, 0], ["Al", "4b", 0.5, 0.5, 0.5]], "relaxed_in": "r²SCAN", "starting_structure": "one between the relaxed Co2FeAl and Co2ZrAl, both begun in the structure of Co2FeAl, which is a calculated one from the Materials Project"}, "ground_state": {"method": "r²SCAN", "program": "dft", "energy_above_hull_meV_per_atom": 50}, "notes_on_the_results": {"notes": ["Those differ slightly, which adds to the error of any difference between the runs, and can by itself fail a check.", "The mixing energy takes the end members on their usual meshes, and would be 50.6 meV per atom with them on the cell's own k-points. In our tests on small cells of metals, the k-points left errors of up to 4 meV per atom in the mixing energy.", "The cell's spins were started in the ferromagnetic order that was found for Co2FeAl. Another cell, which was started in Co2ZrAl's order, gave a mixing energy of 70.6 meV per atom, at x = 0.75. No other start was tried, so a lower state may exist, and a real alloy's spins may be disordered. The mixing energy is taken from each end member's own lowest state, which for Co2ZrAl is antiferromagnetic.", "Of its spins, 5 of the 5 on Zr ended against the net moment, and none had turned over.", "The structure is the supercell's average, in Co2FeAl's symmetry, and the atoms lie up to 0.15 Å from its sites. A learned potential took the relaxation's first steps, and DFT finished it.", "The formation energy is relative to ferromagnetic fcc Co (lower in r²SCAN than its usual form), ω-Zr (lower in r²SCAN than its usual form), ferromagnetic bcc Fe and fcc Al."]}, "run_times": {"this_property": ["r²SCAN single point, 7 runs: from 4 s (4 atoms, 1,024 k-points, light settings) to 24 s (8 atoms, 512 k-points, spin-polarised, light settings) on 4 vCPUs (Intel Xeon), summing to 88 s.", "r²SCAN single point (16 atoms, 256 k-points, spin-polarised, light settings): 9 s on 16 vCPUs (Intel Xeon).", "r²SCAN relaxation (4 atoms, 9×9×9 k-mesh, spin-polarised, 7 steps): 15 s on 4 vCPUs (Intel Xeon).", "r²SCAN relaxation, 3 runs (spin-polarised): from 6 s (4 atoms, 17×17×17 k-mesh, 5 steps) to 11 s (8 atoms, 392 k-points, 7 steps) on 16 vCPUs (Intel Xeon), summing to 25 s.", "r²SCAN single point, 4 runs (spin-polarised, light settings): from 7 s (4 atoms, 1,024 k-points) to 5.5 min (8 atoms, 512 k-points) on 4 vCPUs, summing to 6.1 min.", "r²SCAN single point with band energies, 2 runs (4 atoms, 17×17×17 k-mesh, spin-polarised): 11 s (bands at 5 k-points) and 19 s (bands at 145 k-points) on 4 vCPUs (Intel Xeon).", "The learned potential PET-OMat, first guess at the structure, which DFT may not use (4 atoms): 8 s on 4 vCPUs (AMD EPYC).", "r²SCAN single point, 12 runs: from 5 s (4 atoms, 6×6×6 k-mesh, spin-polarised) to 27 s (8 atoms, 768 k-points, spin-polarised) on 4 vCPUs (AMD EPYC), summing to 2.5 min.", "r²SCAN single point, 2 runs (64 atoms, 5×5×5 k-mesh, spin-polarised): 7.2 to 9.4 min each on 16 vCPUs (AMD EPYC).", "r²SCAN relaxation (4 atoms, 9×9×9 k-mesh, spin-polarised, 5 steps): 10 s on 4 vCPUs (AMD EPYC).", "r²SCAN relaxation, 4 runs (spin-polarised): from 9 s (4 atoms, 16×16×16 k-mesh, 4 steps) to 12 min (64 atoms, 4×4×4 k-mesh, 5 steps) on 16 vCPUs (AMD EPYC), summing to 21 min.", "r²SCAN single point with band energies (8 atoms, 768 k-points, bands at 193 k-points, spin-polarised): 14 s on 16 vCPUs (AMD EPYC).", "The learned potential PET-OMat, relaxations of the shaken end members, with the choice of their supercell, 2 runs (64 atoms): 14 s each on 4 vCPUs (AMD EPYC).", "icet and the learned potential PET-OMat, search for a special quasirandom structure, and its relaxation to start DFT from, 2 runs (64 atoms): 21 s each on 4 vCPUs (AMD EPYC).", "Together these used 11 vCPU-hours.", "Its runs, timed or not, include those on its pure end members."]}}